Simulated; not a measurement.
{"formula": "SiSCl", "space_group": "P-1", "property": "orbital make-up of the electronic states", "method": {"name": "r²SCAN+rVV10, with Löwdin's projections of the states", "program": "our DFT code", "known_error": "In our tests on 61 crystals, our DFT code and VASP agreed within 0.05 eV on a centre and 1 point on a share nine times in ten, but another choice of orbitals often changes a share by 10 to 60% of itself, and typically moves a centre by 0.1 eV, or by 0.3 for an early metal's d and 0.7 for a metal's p."}, "notes": ["Our DFT code projects the states on free atoms' orbitals, made orthogonal by Löwdin's method, and our own script averages over energy, so counts and shares are approximate.", "A shell's centre is the mean energy of the middle 80% of its filled states, over all its element's atoms, and its marks are the means around their 10% and 90% points. Its count includes its share of the bonds, so a formally empty shell has one too.", "Energies are from the valence-band top, and states are counted down to −17 eV. A shell may have gaps between its marks, so its centre is a mean and needn't be a level. Weight in a distant band can pull a mark far out, and the centre too.", "The shares of the highest filled and the lowest empty state are means over any states that are degenerate with them. Those within 0.3 eV can differ, since a flatter band nearby can outweigh that state.", "The rest of the states lies in shells that aren't named, such as most elements' outer s, or in no orbital, as between the atoms.", "The remaining notes are on the crystal's structure and ground state.", "The gap in r²SCAN+rVV10 is typically 20 to 30% too narrow, by our tests."], "structure": {"cell": {"a": 4.53, "b": 6.275, "c": 6.008, "alpha": 74.28, "beta": 82.98, "gamma": 73.12}, "sites": [["Si", "2i", 0.2337, 0.4405, 0.0913], ["S", "2i", 0.3913, 0.725, 0.11], ["Cl", "2i", 0.1658, 0.2301, 0.4075]], "relaxed_in": "r²SCAN+rVV10", "starting_structure": "a calculated one from the Alexandria database"}, "values": {"filled_shells": {"Si 3p": {"electrons_per_atom": 2.2, "centre_eV": null, "lower_mark_eV": null, "upper_mark_eV": -1.9}, "S 3p": {"electrons_per_atom": 4.5, "centre_eV": -2.65, "lower_mark_eV": -5.9, "upper_mark_eV": -0.9}, "Cl 3p": {"electrons_per_atom": 5.4, "centre_eV": -3.21, "lower_mark_eV": -5.8, "upper_mark_eV": -1.7}}, "shares_within_0.3_eV_of_the_valence_band_top_percent": {"S 3p": 63, "Si 3p": 14, "Cl 3p": 10, "the rest": 12}, "shares_within_0.3_eV_of_the_conduction_band_bottom_percent": {"Si 3p": 57, "S 3p": 9, "Cl 3p": 5, "the rest": 29}, "shares_of_the_highest_filled_state_percent": {"S 3p": 65, "Si 3p": 13, "Cl 3p": 10, "the rest": 12}, "shares_of_the_lowest_empty_state_percent": {"Si 3p": 60, "S 3p": 6, "Cl 3p": 5, "the rest": 29}}, "ground_state": {"method": "r²SCAN+rVV10", "program": "our DFT code", "energy_above_hull_meV_per_atom": 45, "magnetic_order": "none"}, "notes_on_the_results": {"notes": ["Part of Si 3p lies far down, among the s bands, which pull its lower mark down to −14.6 eV, and can pull its centre too, which comes out at −6.17 eV, so neither is given as a value."]}, "run_times": {"this_property": ["Our DFT code, r²SCAN+rVV10 single point with density of states (6 atoms, 150 k-points, 1,300-point k-mesh for the density of states): 25 s on 16 vCPUs (Intel Xeon)."]}}